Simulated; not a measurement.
{"formula": "CuC2N3", "space_group": "Cmcm", "property": "orbital make-up of the electronic states", "method": {"name": "r²SCAN+rVV10, with Löwdin's projections of the states", "program": "our DFT code", "known_error": "In our tests on 61 crystals, our DFT code and VASP agreed within 0.05 eV on a centre and 1 point on a share nine times in ten, but another choice of orbitals often changes a share by 10 to 60% of itself, and typically moves a centre by 0.1 eV, or by 0.3 for an early metal's d and 0.7 for a metal's p."}, "notes": ["Our DFT code projects the states on free atoms' orbitals, made orthogonal by Löwdin's method, and our own script averages over energy, so counts and shares are approximate.", "A shell's centre is the mean energy of the middle 80% of its filled states, over all its element's atoms, and its marks are the means around their 10% and 90% points. Its count includes its share of the bonds, so a formally empty shell has one too.", "What a shell has below the lowest energy that is counted, as in the 2s bands of N, O and F, is left out, so its count can be short.", "Energies are from the valence-band top, and states are counted down to −12 eV. A shell may have gaps between its marks, so its centre is a mean and needn't be a level. Weight in a distant band can pull a mark far out, and the centre too.", "The shares of the highest filled and the lowest empty state are means over any states that are degenerate with them. Those within 0.3 eV can differ, since a flatter band nearby can outweigh that state.", "The rest of the states lies in shells that aren't named, such as most elements' outer s, or in no orbital, as between the atoms. Most metals' empty p shells aren't projected on, so their neighbours' counts and shares take in part of that weight.", "The remaining notes are on the crystal's structure and ground state.", "The gap in r²SCAN+rVV10 is typically 20 to 30% too narrow, by our tests."], "values": {"filled_shells": {"Cu 3d": {"electrons_per_atom": 9.6, "centre_eV": -1.12, "lower_mark_eV": -3.2, "upper_mark_eV": -0.4}, "C 2p": {"electrons_per_atom": 1.9, "centre_eV": -5.29, "lower_mark_eV": -7.3, "upper_mark_eV": -2.1}, "N 2p": {"electrons_per_atom": 3.5, "centre_eV": -4.67, "lower_mark_eV": -7.7, "upper_mark_eV": -1.3}}, "shares_within_0.3_eV_of_the_valence_band_top_percent": {"Cu 3d": 66, "N 2p": 21, "C 2p": 1, "the rest": 12}, "shares_within_0.3_eV_of_the_conduction_band_bottom_percent": {"C 2p": 35, "N 2p": 26, "Cu 3d": 1, "the rest": 37}, "shares_of_the_highest_filled_state_percent": {"N 2p": 51, "Cu 3d": 46, "C 2p": 2, "the rest": 1}, "shares_of_the_lowest_empty_state_percent": {"C 2p": 36, "N 2p": 26, "the rest": 38}}, "structure": {"cell": {"a": 3.37, "b": 5.791, "c": 15.611}, "sites": [["Cu", "4a", 0, 0, 0], ["C", "8f", 0, 0.1842, 0.1767], ["N", "4c", 0, 0.2846, 0.25], ["N", "8f", 0, 0.1196, 0.1059]], "relaxed_in": "r²SCAN+rVV10", "starting_structure": "a calculated one from the Materials Cloud three-dimensional crystals database, as copied in the data set Massive Atomic Diversity"}, "ground_state": {"method": "r²SCAN+rVV10", "program": "our DFT code", "energy_above_hull_meV_per_atom": 346, "magnetic_order": "none"}, "run_times": {"this_property": ["Our DFT code, r²SCAN+rVV10 single point with density of states (12 atoms, 243 k-points, 1,444-point k-mesh for the density of states): 11 s on 16 vCPUs (AMD EPYC)."]}}